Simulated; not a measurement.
{"formula": "CaRuIn4", "space_group": "Cmcm", "property": "orbital make-up of the electronic states", "method": {"name": "r²SCAN, with Löwdin's projections of the states", "program": "our DFT code", "known_error": "In our tests on 61 crystals, our DFT code and VASP agreed within 0.05 eV on a centre and 1 point on a share nine times in ten, but another choice of orbitals often changes a share by 10 to 60% of itself, and typically moves a centre by 0.1 eV, or by 0.3 for an early metal's d and 0.7 for a metal's p."}, "notes": ["Our DFT code projects the states on free atoms' orbitals, made orthogonal by Löwdin's method, and our own script averages over energy, so counts and shares are approximate.", "A shell's centre is the mean energy of the middle 80% of its filled states, over all its element's atoms, and its marks are the means around their 10% and 90% points. Its count includes its share of the bonds, so a formally empty shell has one too.", "Energies are from the Fermi level, and states are counted down to −12 eV, or −17 for In 5s and In 5p. A shell may have gaps between its marks, so its centre is a mean and needn't be a level. Weight in a distant band can pull a mark far out, and the centre too.", "Densities of states are of both spins, and are converged to about 5%, except beside narrow peaks and in dips. Those at the Fermi level are averaged over about 0.1 eV, so beside a steep edge they take in its tail.", "The rest of the states lies in shells that aren't named, such as most elements' outer s, or in no orbital, as between the atoms. Most metals' empty p shells aren't projected on, so their neighbours' counts and shares take in part of that weight.", "The empty d shell of Ca is projected on for the shares, and not for the counts.", "The d shell of Ca is wide enough to take in part of the neighbours' states, so its weight at the Fermi level can be too high.", "These states are calculated without spin–orbit coupling, which would split In 5p."], "values": {"filled_shells": {"Ru 4d": {"electrons_per_atom": 7.7, "centre_eV": -1.56, "lower_mark_eV": -3.4, "upper_mark_eV": -0.5}, "In 5s": {"electrons_per_atom": 1.2, "centre_eV": -5.4, "lower_mark_eV": -8.3, "upper_mark_eV": -2.0}, "In 5p": {"electrons_per_atom": 2.1, "centre_eV": -2.87, "lower_mark_eV": -6.9, "upper_mark_eV": -0.4}}, "states_at_the_fermi_level_per_eV_per_atom": 0.64, "mean_states_per_eV_per_atom_in_ranges_from_the_fermi_level": {"−1.5 to 0 eV": 0.8, "−0.3 to 0 eV": 0.68, "0 to 0.3 eV": 0.5, "0 to 1.5 eV": 0.37}, "shares_at_the_fermi_level_percent": {"In 5p": 46, "Ru 4d": 31, "Ca 3d": 13, "In 5s": 6, "the rest": 5}, "states_at_the_fermi_level_per_eV_per_atom_of_its_element": {"Ca 3d": 0.5, "Ru 4d": 1.19, "In 5s": 0.056, "In 5p": 0.44}}, "structure": {"cell": {"a": 4.435, "b": 16.973, "c": 7.462}, "sites": [["Ca", "4c", 0, 0.3714, 0.25], ["Ru", "4c", 0, 0.7261, 0.25], ["In", "4a", 0, 0, 0], ["In", "4c", 0, 0.5687, 0.25], ["In", "8f", 0, 0.1847, 0.0479]], "relaxed_in": "r²SCAN", "starting_structure": "a calculated one from the Alexandria database"}, "ground_state": {"method": "r²SCAN", "program": "our DFT code", "energy_above_hull_meV_per_atom": 123, "magnetic_order": "none"}, "notes_on_the_results": {"notes": ["Within 1.5 eV of the Fermi level the density of states, per eV and atom and averaged over about 0.1 eV, is highest (1.16) at −0.95 eV. It stays above half of that from −2.63 to +0.08 eV, which reaches beyond those 1.5 eV. Within 1.5 eV of the Fermi level it is lowest (0.26) at +1.30 eV."]}, "run_times": {"this_property": ["Our DFT code, r²SCAN single point with density of states, 2 runs (12 atoms, 320 k-points, 2,025-point k-mesh for the density of states): 75 to 86 s each on 16 vCPUs (Intel Xeon).", "Of these, the runs added for the analysis of the shells (methods run: r²SCAN) used 20 vCPU-minutes.", "Of these, the runs added for the analysis of the Fermi level (methods run: r²SCAN) used 23 vCPU-minutes.", "A calculation may also rest on runs that weren't added for it."]}}